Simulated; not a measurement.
{"formula": "Ir2GaAl", "space_group": "P4/mmm", "property": "relaxed structure and formation energy", "method": {"name": "r²SCAN", "program": "our DFT code", "known_error": "On alloys and other crystals with few anions or none in our tests, it missed measured formation enthalpies by 0.05 eV per atom and volumes by 1.5% on average. Its competing phases and elements may have used any of our builds. Put on one zero, their energies agreed within 0.13 meV per atom in nine of ten, but about one magnetic run in fifty ended in another state."}, "notes": ["A learned potential took the relaxation's first steps, and DFT finished it. No distortion of lower symmetry was looked for, except any that an order of spins or orbitals brings, so the crystal may be unstable against one.", "The values with spin–orbit coupling rest on a further run, with no atom moved. All the others leave it out. In our tests on six compounds, our DFT code and VASP differed by 0.01 eV per atom on average in the coupling's effect on the formation energy.", "The hull is built from a list of measured and predicted phases of these elements, in the same method. Most of those were relaxed by a learned potential and then loosely by DFT, which in a few left the potential's cell as it was.", "In our tests the cohesive energies of 22 transition metals missed by 0.4 eV per atom on average, and a compound carries its elements' errors in proportion.", "The states at the Fermi level are averaged over about 0.1 eV.", "The formation energy is relative to fcc Ir, α-Ga and fcc Al."], "structure": {"cell": {"a": 3.009, "c": 6.017}, "sites": [["Ir", "2g", 0, 0, 0.2522], ["Ga", "1c", 0.5, 0.5, 0], ["Al", "1d", 0.5, 0.5, 0.5]], "relaxed_in": "r²SCAN", "before_relaxation": {"source": "a calculated one from the Alexandria database", "space_group": "P4/mmm", "cell": {"a": 2.959, "c": 6.423}, "sites": [["Ir", "2g", 0, 0, 0.2546], ["Ga", "1c", 0.5, 0.5, 0], ["Al", "1d", 0.5, 0.5, 0.5]]}}, "values": {"formation_energy_eV_per_atom": -0.728, "energy_above_hull_meV_per_atom": 11, "cohesive_energy_eV_per_atom": 5.9, "band_gap_eV": 0.0, "states_at_fermi_level_per_eV_per_atom": 0.25, "unenhanced_sommerfeld_coefficient_mJ_per_K2_per_mol_of_atoms": 0.58, "density_g_per_cm3": 14.66, "volume_Å3_per_atom": 13.62, "magnetic_order": "none", "formation_energy_with_spin_orbit_eV_per_atom": -0.7, "band_gap_with_spin_orbit_eV": 0.0, "states_at_fermi_level_with_spin_orbit_per_eV_per_atom": 0.24, "dimensions_of_bonding": 3, "is_polar": false, "nearest_neighbours_Å": {"Ir–Al": 2.6, "Ir–Ga": 2.61}, "neighbours": {"Ir": "4 Al at 2.60 Å, 4 Ga at 2.61 Å and 6 Ir (1 at 2.98, 4 at 3.01 and 1 at 3.03 Å)", "Ga": "8 Ir at 2.61 Å, 2 Al at 3.01 Å and 4 Ga at 3.01 Å", "Al": "8 Ir at 2.60 Å, 2 Ga at 3.01 Å and 4 Al at 3.01 Å"}, "lowest_mixture_of_other_formulas": [{"formula": "IrAl", "space_group": "Pm-3m", "share_of_atoms": 0.5, "formation_energy_eV_per_atom": -1.037, "structure_is_from": "the Materials Project"}, {"formula": "IrGa", "space_group": "C2/m", "share_of_atoms": 0.5, "formation_energy_eV_per_atom": -0.441, "structure_is_by_analogy": true}], "energy_above_that_mixture_meV_per_atom": 11}, "notes_on_the_results": {"notes": ["The IrGa in the mixture lies 11 meV per atom below a measured form, which is in space group Pm-3m (COD 1523837).", "Another structure of this formula, one from the Materials Project in space group Fm-3m, lies 4 meV per atom above the crystal, which counts as a tie, and has nearly the same volume.", "The relaxed crystal is itself among the listed phases, one built by analogy with a form of Co₂GaAl.", "No lower state came from starting with parallel spins.", "Its electrons could fill whole bands, but these overlap the next by at least 0.74 eV."]}, "run_times": {"relaxation_and_ground_state": ["The learned potential PET-MAD, first guess at the structure, which DFT may not use (4 atoms): 15 s on 4 vCPUs (AMD EPYC).", "Our DFT code, r²SCAN single point, 4 runs (4 atoms): from 5 s (192 k-points, spin-polarised) to 6 s (512 k-points, spin-polarised, light settings) on 4 vCPUs (AMD EPYC), summing to 22 s.", "Our DFT code, r²SCAN relaxation (4 atoms, 648 k-points, 5 steps): 9 s on 4 vCPUs (AMD EPYC).", "Our DFT code, r²SCAN relaxation (4 atoms, 3,872 k-points, 4 steps): 8 s on 16 vCPUs (AMD EPYC).", "Our DFT code, r²SCAN single point with band energies (4 atoms, 810 k-points, bands at 364 k-points): 12 s on 4 vCPUs (AMD EPYC).", "Our DFT code, r²SCAN single point with density of states (4 atoms, 2,744 k-points): 13 s on 4 vCPUs (AMD EPYC).", "Our DFT code, r²SCAN+SOC single point with density of states (4 atoms, 2,744 k-points): 15 s on 16 vCPUs (AMD EPYC).", "Together these used 11 vCPU-minutes."]}}